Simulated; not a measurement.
{"formula": "RbHoSnBr6", "space_group": "P312", "property": "refractive index and optical absorption", "method": {"name": "r²SCAN+rVV10 by independent particles, moved to HSE06's gap, without excitons, local fields, phonons or spin–orbit coupling", "program": "our DFT code", "known_error": "We have no test with 4f electrons held in the core, and in our tests on 54 other crystals with direct gaps over 1.2 eV, it missed the refractive index measured below the gap by 3% on average."}, "notes": ["The 4f electrons of Ho are held in the core, so every transition from or to them is missing, and the real crystal can absorb light below these onsets.", "The onsets rest on HSE06's gap, which is too narrow in such halides, and leave out excitons, which lower a real edge and so take back part of that error. In our tests on five, that gap lay from 1.5 eV under the measured edge of absorption to 0.3 above it.", "Coordinates of k are in the reciprocal axes of the conventional cell.", "The remaining notes are on the crystal's structure and ground state.", "Ho is calculated as trivalent, with its 4f electrons held in the core, so their moment and levels are left out. Its PAW file is pslibrary's, regenerated with an added f projector that was set by agreement with VASP.", "The gap in r²SCAN+rVV10 is usually too narrow, but the 4f levels that are left out, above all Pr's and Tb's, can really lie inside a wide gap, and make the real one narrower still.", "With spin–orbit coupling a gap in r²SCAN+rVV10 is usually too narrow, so it needn't be nearer the real one than the gap without.", "The ground state's values with spin–orbit coupling are our DFT code's without it, plus the changes that VASP finds in r²SCAN, since our DFT code can't add it with our PAW files that hold 4f electrons in the core."], "caution": "Some of these results are doubtful; see the notes after them.", "structure": {"cell": {"a": 7.504, "c": 6.989}, "sites": [["Rb", "1a", 0, 0, 0], ["Ho", "1d", "1/3", "2/3", 0.5], ["Sn", "1f", "2/3", "1/3", 0.5], ["Br", "6l", 0.0188, 0.3829, 0.267]], "relaxed_in": "r²SCAN+rVV10", "starting_structure": "a calculated one from the Alexandria database"}, "values": {"refractive_index_at_long_wavelengths": 1.9, "electronic_permittivity": 3.62, "refractive_index_at_589_nm": 1.97, "refractive_index_at_589_nm_by_polarisation": {"across c": 2.0, "along c": 1.92}, "birefringence_at_long_wavelengths": 0.058, "birefringence_at_589_nm": 0.074, "abbe_number": 17, "onset_of_direct_absorption_at_1_per_μm_eV": 4.24, "onset_above_band_gap_eV": 0.0, "onset_of_direct_absorption_at_10_per_μm_eV": 4.34, "direct_absorption_at_589_nm_per_μm": 0, "efficiency_of_an_ideal_solar_cell_0.5_μm_thick_by_direct_absorption_percent": 0.0}, "ground_state": {"method": "r²SCAN+rVV10", "program": "our DFT code", "energy_above_hull_meV_per_atom": 33, "magnetic_order_without_4f_moments": "none"}, "notes_on_the_results": {"notes": ["Every transition is moved up by 0.51 eV, which makes the least direct gap 4.24 eV, as in HSE06. That is also its band gap, to within 0.02 eV.", "The transition across r²SCAN+rVV10's least direct gap, at a point near k = (0.67, −0.33, 0.21), is allowed: its Kane energy 2|p|²/m is 2.26 eV, as a mean over polarisations (3.4 across c and 0.00 along c).", "Some polarisation reaches 1 per μm at 4.24 eV, and at 4.38 eV all of them do, a spread of 0.14 eV. By axis, it is first reached at 4.24 eV across c and 4.38 eV along c.", "Up to 11 eV, the mean ε₂, smoothed by 0.1 eV, has peaks of 8.9 at 4.6 eV, 5.4 at 6.5 eV and 3.4 at 8.1 eV.", "Spin–orbit coupling, which is left out, narrows the least direct gap by an estimated 0.24 eV, and may move the onsets by as much.", "The remaining notes are on the crystal's structure and ground state.", "The ground state's band edges weren't searched for again with spin–orbit coupling, so its gap with that may be too wide."]}, "run_times": {"this_property": ["Our DFT code, HSE06 single point with band energies (9 atoms, 3×3×3 k-mesh, bands at 5 k-points): 2.1 min on 16 vCPUs (Intel Xeon).", "Our DFT code, r²SCAN+rVV10 single point with independent-particle optics (9 atoms, 4×4×4 k-mesh, 101 bands, k·p interpolation between the k-points): 53 s on 4 vCPUs (Intel Xeon).", "Our DFT code, r²SCAN+rVV10 single point with independent-particle optics (9 atoms, 4×4×4 k-mesh, 1 k-point for the optics, 32 empty bands): 44 s on 4 vCPUs (Intel Xeon).", "Together these used 40 vCPU-minutes."]}}